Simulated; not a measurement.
{"formula": "FeCoGa2", "space_group": "P4/mmm", "property": "electric field gradients and quadrupole couplings", "method": {"name": "r²SCAN", "program": "dft", "known_error": "In our tests on 74 crystals, none a known magnet or with a U, 83 quadrupole couplings lay typically 10% from the measured ones, but small ones can be far off, and in four salts with nearly degenerate d orbitals Fe's Mössbauer splittings were mostly 1.6 to 3 times too large."}, "notes": ["The gradients are for atoms at rest. Vzz is the tensor's principal value of largest size. A coupling is the size of eQVzz/h, for the isotope's tabulated quadrupole moment Q (Stone, IAEA, INDC(NDS)-0833, 2021).", "The gradients are those of the magnetic state, whose order, uneven filling of the orbitals or slight distortion can give a site a gradient or an asymmetry that the structure's symmetry forbids. Where it makes a site's atoms differ, the largest is given. An NQR line leaves out the hyperfine field of that order, which would split it.", "The remaining notes are on the crystal's structure and ground state.", "r²SCAN puts the magnetic metals Cr, Fe and Co too low in energy beside many of their compounds, so one that has been made can seem unstable, most of all where that element is among its competing phases.", "r²SCAN can give a metal moments that are too large, or that the real one lacks, and can choose the wrong order."], "caution": "Some of these results are doubtful; see the notes after them.", "structure": {"cell": {"a": 4.188, "c": 2.751}, "sites": [["Fe", "1a", 0, 0, 0], ["Co", "1c", 0.5, 0.5, 0], ["Ga", "2e", 0, 0.5, 0.5]], "relaxed_in": "r²SCAN", "starting_structure": "a calculated one from the Open Quantum Materials Database"}, "values": {"sites": {"Fe": {"Vzz_1e21_V_per_m2": 1.02, "asymmetry": 0.0}, "Co": {"Vzz_1e21_V_per_m2": -1.96, "asymmetry": 0.0, "isotope": "59Co", "quadrupole_coupling_size_MHz": 20.0, "highest_NQR_line_MHz": 4.28}, "Ga": {"Vzz_1e21_V_per_m2": 1.0, "asymmetry": 0.88, "Vzz_axis": "along c (towards a neighbouring Ga)", "isotope": "69Ga", "quadrupole_coupling_size_MHz": 4.15, "highest_NQR_line_MHz": 2.33}}}, "ground_state": {"method": "r²SCAN", "program": "dft", "energy_above_hull_meV_per_atom": 128, "magnetic_order": "antiferromagnetic"}, "notes_on_the_results": {"notes": ["By Löwdin's projections, Ga's p orbital along the axis of Vzz holds 0.80 electrons, and the two across it 0.84 each on average. These counts move charge from anions to cations, so they compare only between sites with like neighbours, and to about 0.03 electron. In our tests an imbalance of under 0.2 electron followed the gradient poorly.", "At Fe and Co, a coarser mesh of k-points may change the gradient by up to a quarter, or by 0.04 × 10²¹ V/m² where it is small.", "Where the asymmetry is near 1, Vzz's sign and axis say little.", "The remaining notes are on the crystal's structure and ground state.", "Another structure of this formula, one from the Materials Project in space group P4/mmm too but with its atoms arranged differently, lies 35 meV per atom below the crystal."]}, "run_times": {"this_property": ["r²SCAN single point with electric field gradients, 2 runs (8 atoms, spin-polarised): 67 s (1,904 k-points) and 2.0 min (4,000 k-points) on 16 vCPUs (AMD EPYC).", "r²SCAN single point (8 atoms, 2,048 k-points, spin-polarised): 84 s on 16 vCPUs (AMD EPYC).", "Together these used 73 vCPU-minutes."]}}